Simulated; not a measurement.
{"title": "On fluorinated monoclinic HfO₂(-111), with 18.3 F per nm², Si(CH₃)₃(NMe₂) hands one NMe₂ to one Hf atom, and leaves with one of the surface's halogen atoms", "sort": "barrier of a ligand exchange", "process": "A model of a step in thermal atomic layer etching. Materials and reagents are varied systematically, so this pair needn't be a known or workable etch.", "equation": "F* + Si(CH₃)₃(NMe₂) → NMe₂* + SiF(CH₃)₃", "notation": "A star marks what is bound to the surface. Each gas is the one written molecule, though some would condense or form dimers, as those of Al and Ga do strongly. NMe₂ is dimethylamide.", "surface": "fluorinated monoclinic HfO₂(-111), with 18.3 F per nm². The reacting atom is one of the top Hf atoms, chosen for its bonds to F. It starts with 5 F and 3 O as neighbours, of which 1 F is terminal. Only paths that hand the ligand to that atom were searched.", "series": [{"series": "On fluorides and fluorinated surfaces, Si(CH₃)₃(NMe₂) hands one NMe₂ to a metal atom, and leaves with one of the surface's halogen atoms", "what_changes": "the surface", "here": "fluorinated monoclinic HfO₂(-111), with 18.3 F per nm²"}, {"series": "On surfaces of HfO₂ that end in a halide, Si(CH₃)₃(NMe₂) hands one NMe₂ to a metal atom, and leaves with one of the surface's halogen atoms", "what_changes": "the face or the site", "here": "fluorinated monoclinic HfO₂(-111), with 18.3 F per nm²"}, {"series": "On fluorinated monoclinic HfO₂(-111), with 18.3 F per nm², a reagent hands one NMe₂ to one Hf atom, and leaves with one of the surface's halogen atoms", "what_changes": "the reagent", "here": "Si(CH₃)₃(NMe₂)"}, {"series": "On fluorinated monoclinic HfO₂(-111), with 18.3 F per nm², Si(CH₃)₃L hands one L to one Hf atom, and leaves with one of the surface's halogen atoms", "what_changes": "the ligand L", "here": "NMe₂"}], "method": {"slab": "The slab was cut from the bulk crystal, with 3 trilayers, of which the lowest is held. Some of the top layer's O were each exchanged for two F, at places that were sought with the learned potential PET-MAD and ranked in r²SCAN+rVV10. That layer is an oxyfluoride, with about a quarter of the F below the surface. Its back has the same ending, which is held too. For this record DFT relaxed all but the 48 held atoms of the slab's 132 (Hf₃₆O₄₈F₄₈), in a periodic cell of 11.87 by 12.09 Å at 114° (1.31 nm²) that is 30 Å high.", "dft": "Plane-wave PAW DFT, with a cutoff of 570 eV (around which the plane waves fade out), the Γ point alone, Gaussian smearing of 0.02 eV and a dipole correction. Each gas is one molecule in a box, at the same cutoff. Structures were converged on r²SCAN+rVV10's own forces, to 0.03 eV/Å unless a doubt says otherwise, by our optimiser, in which a learned potential only chooses the next point. Each energy is then a single point with a search for lower electronic states, magnetic ones included. The values in HSE06-D3(BJ), rev-vdW-DF2, RPBE and ωB97M-V are such single points on r²SCAN+rVV10's structures, and not those methods' own minima or saddles. RPBE has no dispersion term, so can put a state that dispersion binds, as it does a large adsorbed molecule, far too high.", "search": "Paths were searched with the potential PET-MAD (PET-MAD-S 1.6, learned from r²SCAN without spin), with D3(BJ) added. From 15 choices of reacting atoms it relaxed 219 poses with the bonds half made, tried to climb from 32 of them to saddles, and drove the bonds from 20 other starts, and found 37 paths, repeats included. The choices were of these sorts: Si goes to a terminal F of the same Hf atom; Si goes to a terminal F that isn't bonded to that Hf atom; Si goes to a bridging F of the same Hf atom; Si goes to a bridging F that isn't bonded to that Hf atom. 5 of the lowest paths were then tried in DFT. The record gives one that runs downhill from the gas if there is one, and otherwise the lowest, preferring those without side reactions. Each saddle has a negative curvature in DFT, and was followed down on both sides. A lower path, or another reaction altogether, may exist. Any barrier between the gas and the path's start wasn't searched for in DFT. Where a path's products lie above its saddle, it was ranked mostly by their energy in the potential. The potential also searched for deeper bound states, from about 30 starts in which the ligand had already passed. By the potential, none was deep enough for its rise to the products to exceed the path's largest. DFT relaxed the adsorbed complex from a given start, which was adapted from a like gas's structure on this face.", "zero_point_terms": "They are harmonic, from the vibrations of 9 atoms at and around the reacting bonds, with all the others held. None is given for a value whose free molecule isn't wholly among those atoms.", "warnings": "The optimiser's points go through the program's interface for dynamics, which can warn of a trajectory's energy whenever the search jumps to an unrelated structure. A real change of electronic state at a given structure shows against its single point, and is then listed as a doubt."}, "known_errors": ["This sort missed our check against the temperatures at which chlorosilanes begin to exchange Cl for F on fluoride powders, which tests only an order. Over 14 cases, the path's highest point over the free reagent in r²SCAN+rVV10 put 16 of 22 like pairs (73%) in the measured order, where the mark was 75% and chance gives 50%. No other reagent or sort of surface was tested. Si(CH₃)₄, which doesn't react, lay above SiCl₄ on 5 of the 5 fluorides that have both values, where the mark was 5 of 6. No single step's measured barrier was found.", "A search with twice the effort and another seed led DFT to a highest saddle or a product over 0.1 eV lower in 8 of 28 repeated cases (by up to 1.19 eV), and to another sort of outcome in 3. On bare oxides alone, it found a lower one in 4 of 7. A finer k-mesh changed 14 cases' energies by 0.003 eV on average (0.4% of their mean size), and by at most 0.01.", "Molecules and crystals passed our check of the changes between like cases, against measured or tabulated enthalpies, which include the vibrations that these energies lack. r²SCAN+rVV10's mean errors, with their shares of the enthalpies' mean size, were 0.17 eV (5%) for 19 sublimations of halides, 0.10 eV (9%) for 13 gaseous dimers and adducts, 0.31 eV (33%) for 9 gas reactions that each exchange two to four F for Cl (half of it from InF₃ alone) and 0.33 eV (35%) for 4 reactions that form gaseous acetylacetonates. In the first two groups its values mostly lie above the enthalpies. On r²SCAN+rVV10's structures the four shares were 4, 8, 50 and 52% in HSE06-D3(BJ); 11, 10, 39 and 46% in rev-vdW-DF2; 43, 42, 41 and 53% in RPBE; 4, 5, 35 and 24% in ωB97M-V.", "Energies are electronic ones, extrapolated to no smearing, with no zero-point, thermal or entropy terms and no spin–orbit coupling. They hold for this slab and coverage, and the slab's size wasn't varied for this case."], "doubts": ["Some of these results are doubtful; see the notes after them."], "reacting_bonds": {"site_and_mechanism": "Si goes to a terminal F of the same Hf atom", "bonds_to_form": ["N146–Hf112", "Si133–F131"], "bonds_to_break": ["Si133–N146"], "bonds_free_to_break_or_stay": ["F131–Hf112"]}, "outcome": "One saddle was found on the path.", "values": [{"quantity": "barrier", "definition": "The energy of the saddle less that of the adsorbed complex. The path itself starts 0.88 eV above the latter, and no barrier between those two was calculated.", "eV": {"r²SCAN+rVV10": 1.93, "HSE06-D3(BJ)": 1.93, "rev-vdW-DF2": 1.9, "RPBE": 2.2, "ωB97M-V": 2.05}, "agreement": "The slab's 4 methods with dispersion span 0.15 eV, or 8% of r²SCAN+rVV10's value.", "zero_point_term_to_add_eV": {"r²SCAN+rVV10": -0.02}}, {"quantity": "saddle's energy from the gas", "definition": "The energy of the saddle less that of the reactants apart. It's negative where the saddle lies below the gas's level.", "eV": {"HSE06-D3(BJ)": 0.48, "rev-vdW-DF2": 0.62, "RPBE": 1.83}}, {"quantity": "reverse barrier", "definition": "The energy of the saddle less that of the path's end.", "eV": {"r²SCAN+rVV10": 0.79, "HSE06-D3(BJ)": 0.95, "rev-vdW-DF2": 0.92, "RPBE": 1.53, "ωB97M-V": 0.75}, "agreement": "The slab's 4 methods with dispersion span 0.20 eV, or 25% of r²SCAN+rVV10's value.", "zero_point_term_to_add_eV": {"r²SCAN+rVV10": -0.02}}, {"quantity": "adsorption energy", "definition": "The energy of the adsorbed complex less that of the reactants apart. It's negative where the gas binds, before it reacts.", "eV": {"r²SCAN+rVV10": -1.39, "HSE06-D3(BJ)": -1.45, "rev-vdW-DF2": -1.29, "RPBE": -0.37, "ωB97M-V": -1.52}, "agreement": "The slab's 4 methods with dispersion agree on the sign, and span 0.23 eV, or 17% of r²SCAN+rVV10's value. RPBE, without dispersion, has the same sign as r²SCAN+rVV10."}, {"quantity": "reaction energy", "definition": "The energy of the products apart less that of the reactants apart. It's negative where the step releases energy. The surface after was relaxed from this path's end, and may not be in its lowest form.", "eV": {"r²SCAN+rVV10": 0.12, "HSE06-D3(BJ)": 0.01, "rev-vdW-DF2": 0.11, "RPBE": 0.27, "ωB97M-V": 0.2}, "agreement": "The slab's 4 methods with dispersion agree on the sign, and span 0.19 eV, or 158% of r²SCAN+rVV10's value. RPBE, without dispersion, has the same sign as r²SCAN+rVV10."}, {"quantity": "reaction energy before anything leaves", "definition": "The energy of the path's end less that of the reactants apart.", "eV": {"r²SCAN+rVV10": -0.25, "HSE06-D3(BJ)": -0.47, "rev-vdW-DF2": -0.31, "RPBE": 0.29, "ωB97M-V": -0.21}, "agreement": "The slab's 4 methods with dispersion agree on the sign, and span 0.26 eV, or 104% of r²SCAN+rVV10's value. RPBE, without dispersion, has the opposite sign to r²SCAN+rVV10."}, {"quantity": "desorption energy of what leaves", "definition": "The energy of the products apart less that of the path's end. It includes the surface's relaxation afterwards, and no barrier to it was searched for.", "eV": {"r²SCAN+rVV10": 0.38, "HSE06-D3(BJ)": 0.48, "rev-vdW-DF2": 0.42, "RPBE": -0.03, "ωB97M-V": 0.42}, "agreement": "The slab's 4 methods with dispersion agree on the sign, and span 0.10 eV, or 26% of r²SCAN+rVV10's value."}, {"quantity": "reaction energy once the surface has settled", "definition": "The same equation's energy, with the surface after in the lowest form that a separate search found for the ligand on that atom. It was relaxed by DFT, at a cutoff of 570 eV throughout, and no path to it was calculated. This record's doubts don't cover that form.", "eV": {"r²SCAN+rVV10": -0.07, "rev-vdW-DF2": -0.07, "RPBE": 0.1, "HSE06-D3(BJ)": -0.15, "ωB97M-V": 0.01}, "agreement": "The slab's 4 methods with dispersion lie on both sides of zero, and span 0.16 eV. RPBE, without dispersion, has the opposite sign to r²SCAN+rVV10."}], "notes": ["Where two minima follow each other on the path, the saddle between them wasn't located. They can differ in conformation or in bonding.", "No rate is given, since the barrier or the vibrations that were calculated don't support one."], "states": {"about": "All of these are r²SCAN+rVV10's, unless a key names another method. An atom's number is its place in the cell, and a bonded neighbour is any atom within about 1.3 times the sum of the covalent radii, which at a saddle can be a mere contact. Energies count from the surface before the step, with any arriving gas far away. An imaginary wavenumber is from DFT's curvature along a direction that the optimiser's model gave, so its size is a lower limit. A slab's gap and edges are those of the whole thin slab at its k-points, surface states and underside included, so they aren't the material's own. Where a molecule has no bound empty level, its LUMO is a state of its box. The dipole is the whole cell's, and is positive where its positive end is on top. A bond is called parted once it's over a fifth longer than at first, so its atoms can still be bonded neighbours.", "in_order": [{"state": "the surface before the step", "is": "a minimum", "lengths_Å": {"F131–Hf112": 1.89}, "bonded_neighbours_Å": {"Hf112": "F131 1.89, F102 2.18, F119 2.21, F122 2.32, F116 2.42, O109 2.02, O89 2.15, O86 2.17", "F131": "Hf112 1.89"}, "bader_charges_e": {"Hf112": 2.82, "F131": -0.67}, "gap_eV": {"r²SCAN+rVV10": 5.26, "HSE06-D3(BJ)": 6.45}, "band_edges_from_the_vacuum_eV": {"r²SCAN+rVV10": {"highest_filled": -9.73, "lowest_empty": -4.48}, "HSE06-D3(BJ)": {"highest_filled": -10.62, "lowest_empty": -4.17}}, "dipole_e_Å": 0.02}, {"state": "the arriving gas", "is": "a molecule of SiC₅H₁₅N", "lengths_Å": {"Si133–N146": 1.74}, "bonded_neighbours_Å": {"Si133": "N146 1.74, C142 1.87, C138 1.87, C134 1.88", "N146": "C148 1.45, C147 1.45, Si133 1.74"}, "bader_charges_e": {"Si133": 3.02, "N146": -1.51}, "homo_lumo_gap_eV": {"r²SCAN+rVV10": 4.76, "HSE06-D3(BJ)": 5.12}}, {"state": "the adsorbed complex", "is": "a minimum off the path, the lowest that was found with the gas whole, which may lie at another site", "energy_eV": -1.39, "lengths_Å": {"Si133–N146": 1.86, "N146–Hf107": 2.28, "C148–Hf107": 3.04}, "bonded_neighbours_Å": {"Hf107": "F127 1.94, F122 2.04, F100 2.16, F124 2.18, F132 2.25, O109 2.21, N146 2.28", "Si133": "C142 1.86, C138 1.86, C134 1.87, N146 1.86", "N146": "C147 1.50, C148 1.51, Si133 1.86, Hf107 2.28", "C148": "H152 1.09, H154 1.09, H153 1.09, N146 1.51"}, "bader_charges_e": {"Hf107": 2.83, "Si133": 2.97, "N146": -1.45, "C148": 0.27, "sum over the atoms from the gas": 0.24}, "gap_eV": {"r²SCAN+rVV10": 5.05, "HSE06-D3(BJ)": 6.08}, "dipole_e_Å": 1.45, "other_bonds_since_the_reactants": "Hf104–F127, Hf107–F132 and Hf107–N146 formed, and O79–Hf107, O89–Hf107, O91–Hf107, F95–Hf107 and Hf106–F125 parted"}, {"state": "the path's start", "is": "a minimum", "energy_eV": -0.51, "lengths_Å": {"N146–Hf112": 3.64, "Si133–F131": 3.37, "Si133–N146": 1.77, "F131–Hf112": 1.89}, "other_bonds_since_the_reactants": "Hf107–F124 parted"}, {"state": "intermediate 1", "is": "a minimum", "energy_eV": -0.52, "lengths_Å": {"N146–Hf112": 2.67, "Si133–F131": 2.81, "Si133–N146": 1.85, "F131–Hf112": 1.9}, "other_bonds_since_the_reactants": "Hf107–F124 parted"}, {"state": "the saddle", "is": "a saddle", "lengths_Å": {"N146–Hf112": 2.18, "Si133–F131": 1.87, "Si133–N146": 2.25, "F131–Hf112": 2.08}, "angles_deg": {"Si133–N146–Hf112": 96, "F131–Hf112–N146": 66, "N146–Si133–F131": 68, "Hf112–F131–Si133": 113}, "imaginary_wavenumber_per_cm": 112, "bonded_neighbours_Å": {"Hf112": "O109 2.04, O89 2.59, F119 2.08, F131 2.08, F122 2.12, F102 2.33, F116 2.35, N146 2.18", "F131": "Si133 1.87, Hf112 2.08", "Si133": "C134 1.86, C142 1.87, C138 1.89, F131 1.87, N146 2.25", "N146": "C147 1.47, C148 1.49, Hf112 2.18, Si133 2.25"}, "bader_charges_e": {"Hf112": 2.79, "F131": -0.82, "Si133": 2.95, "N146": -1.28}, "gap_eV": {"r²SCAN+rVV10": 2.78, "HSE06-D3(BJ)": 3.68}, "dipole_e_Å": 0.67, "other_bonds_since_the_reactants": "O86–Hf112, O89–Hf112, Hf106–F125 and Hf107–F124 parted"}, {"state": "the path's end", "is": "a minimum", "energy_eV": -0.25, "lengths_Å": {"N146–Hf112": 1.96, "Si133–F131": 1.71, "Si133–N146": 3.71, "F131–Hf112": 2.21}, "bonded_neighbours_Å": {"Hf112": "N146 1.96, O109 2.05, F122 2.05, F119 2.06, F131 2.21, F102 2.66, F116 2.70", "F131": "Si133 1.71, Hf112 2.21", "Si133": "F131 1.71, C134 1.84, C138 1.84, C142 1.85", "N146": "C147 1.46, C148 1.46, Hf112 1.96"}, "bader_charges_e": {"Hf112": 2.7, "F131": -0.87, "Si133": 3.03, "N146": -1.23}, "gap_eV": {"r²SCAN+rVV10": 3.24, "HSE06-D3(BJ)": 4.18}, "dipole_e_Å": 1.31, "other_bonds_since_the_reactants": "O86–Hf112, O89–Hf112, F102–Hf112, Hf106–F125 and Hf107–F124 parted"}, {"state": "the surface after the step", "is": "a minimum", "lengths_Å": {"N146–Hf112": 1.98}, "bonded_neighbours_Å": {"Hf112": "N146 1.98, O109 2.00, O89 2.31, O86 2.42, F119 2.13, F102 2.20, F116 2.29, F122 2.51", "N146": "C147 1.46, C148 1.46, Hf112 1.98"}, "bader_charges_e": {"Hf112": 2.68, "N146": -1.24}, "gap_eV": {"r²SCAN+rVV10": 2.3, "HSE06-D3(BJ)": 3.22}, "band_edges_from_the_vacuum_eV": {"r²SCAN+rVV10": {"highest_filled": -6.38, "lowest_empty": -4.08}, "HSE06-D3(BJ)": {"highest_filled": -7.01, "lowest_empty": -3.79}}, "dipole_e_Å": 0.32, "other_bonds_since_the_reactants": "Hf106–F125 and Hf107–F124 parted"}, {"state": "the leaving gas", "is": "a molecule of SiC₃H₉F", "lengths_Å": {"Si133–F131": 1.61}, "bonded_neighbours_Å": {"F131": "Si133 1.61", "Si133": "F131 1.61, C142 1.86, C138 1.86, C134 1.86"}, "bader_charges_e": {"F131": -0.88, "Si133": 3.06}, "homo_lumo_gap_eV": {"r²SCAN+rVV10": 7.31, "HSE06-D3(BJ)": 7.63}}]}, "structures": {"about": "Positions in Å of the reacting groups and the atoms that hold them, with the vacuum along +z. The minima and saddles are r²SCAN+rVV10's. The slab is periodic in its plane, so two bonded atoms may be printed a cell apart.", "the path's start": "Hf112 -1.40 3.29 15.12; F131 -0.93 4.08 16.77; Si133 -2.32 2.77 19.54; C134 -3.85 3.60 18.89; H135 -4.38 4.08 19.72; H136 -3.61 4.38 18.17; H137 -4.55 2.91 18.41; C138 -1.01 4.03 19.97; H139 -0.61 4.52 19.08; H140 -1.45 4.79 20.61; H141 -0.18 3.58 20.52; C142 -2.76 1.82 21.10; H143 -3.04 2.51 21.90; H144 -3.60 1.14 20.94; H145 -1.92 1.22 21.46; N146 -1.67 1.63 18.35; C147 -2.46 0.41 18.23; C148 -0.25 1.31 18.53; H149 -3.53 0.63 18.28; H150 -2.22 -0.33 19.00; H151 -2.28 -0.09 17.27; H152 0.35 2.21 18.45; H153 -0.05 0.84 19.51; H154 0.08 0.61 17.76", "the saddle": "Hf112 -1.51 3.32 15.67; F131 -0.74 4.67 17.06; Si133 -1.69 4.66 18.67; C134 -3.54 4.85 18.54; H135 -3.82 5.40 19.45; H136 -3.84 5.49 17.71; H137 -4.14 3.94 18.51; C138 -1.14 6.47 18.79; H139 -1.56 7.08 17.98; H140 -1.51 6.90 19.73; H141 -0.06 6.59 18.76; C142 -1.10 4.00 20.31; H143 -1.40 4.75 21.04; H144 -1.51 3.04 20.61; H145 -0.01 3.93 20.36; N146 -1.62 2.62 17.73; C147 -2.68 1.71 18.19; C148 -0.33 2.03 18.21; H149 -3.66 2.03 17.85; H150 -2.68 1.69 19.29; H151 -2.50 0.69 17.85; H152 0.50 2.72 18.07; H153 -0.42 1.82 19.28; H154 -0.11 1.10 17.70", "the path's end": "Hf112 -1.46 3.12 16.11; F131 -1.08 4.86 17.41; Si133 -1.74 5.72 18.73; C134 -3.55 5.36 18.69; H135 -4.01 5.78 19.59; H136 -4.04 5.83 17.84; H137 -3.77 4.29 18.68; C138 -1.33 7.49 18.44; H139 -1.89 7.91 17.60; H140 -1.64 8.07 19.32; H141 -0.27 7.66 18.28; C142 -0.85 4.99 20.18; H143 -1.05 5.59 21.07; H144 -1.18 3.98 20.39; H145 0.23 4.99 20.03; N146 -1.44 2.14 17.81; C147 -2.53 1.42 18.46; C148 -0.16 1.92 18.48; H149 -3.48 1.61 17.96; H150 -2.61 1.74 19.50; H151 -2.33 0.35 18.44; H152 0.60 2.63 18.15; H153 -0.29 2.04 19.56; H154 0.20 0.91 18.28"}, "notes_on_the_results": {"doubts": ["The path's start lies 0.88 eV above the adsorbed complex. No path up to it was converged, so a higher saddle may lie there.", "DFT also followed a path whose top lies 0.13 eV lower. It was passed over for a side reaction or for its product, so there may be an easier way.", "In the adsorbed complex, from which the barrier counts, the gas is bonded to Hf107 and not to the reacting site. It binds there by 1.39 eV in r²SCAN+rVV10, so much of that value may be its release, and not the reaction's own barrier.", "In the adsorbed complex, from which the barrier counts, Hf107 has moved 1.2 Å from its site and let go of O79, O89, O91 and F95, and F132 has swung aside to bridge to it. No path straight on from that complex was calculated, so the exchange may be easier there. "]}, "run_times": ["search for a molecule's low forms with the learned potential OrbMol-v2, 2 runs (14 to 22 atoms): 22 to 108 s each on 8 vCPUs (AMD EPYC).", "search for the step's paths with the learned potential PET-MAD and D3(BJ) (154 atoms): 4,657 s on 16 vCPUs (Intel Xeon).", "r²SCAN+rVV10 relaxation, with the learned potential PET-MAD choosing the steps, 13 runs (132 to 154 atoms): 49 to 826 s each on 16 vCPUs (AMD EPYC, AMD EPYC 9755, Intel Xeon).", "r²SCAN+rVV10 single point, with a search for lower electronic states, 17 runs (132 to 154 atoms): 139 to 933 s each on 16 vCPUs (AMD EPYC, AMD EPYC 9755, Intel Xeon, Intel Xeon 6975P-C).", "r²SCAN+rVV10 relaxation of a molecule in the DFT code, with the learned potential PET-MAD choosing the steps, 3 runs (14 to 22 atoms): 24 to 84 s each on 8 vCPUs (AMD EPYC, Intel Xeon).", "r²SCAN+rVV10 single point of a molecule in the DFT code, with a search for lower electronic states, 5 runs (14 to 22 atoms): 28 to 99 s each on 8 vCPUs (AMD EPYC, Intel Xeon).", "r²SCAN+rVV10 search for saddles and their ends in the DFT code, with the learned potential PET-MAD choosing the steps (154 atoms): 3,722 s on 16 vCPUs (AMD EPYC).", "rev-vdW-DF2 single point of a molecule in the DFT code, with a search for lower electronic states, 4 runs (14 to 22 atoms): 25 to 68 s each on 8 vCPUs (AMD EPYC).", "RPBE single point of a molecule in the DFT code, with a search for lower electronic states, 4 runs (14 to 22 atoms): 15 to 38 s each on 8 vCPUs (AMD EPYC).", "HSE06-D3(BJ) single point of a molecule in the DFT code, with a search for lower electronic states, 2 runs (22 atoms): 17 to 21 s each on one H200.", "ωB97M-V single point of a molecule in the DFT code, with a search for lower electronic states, 3 runs (14 to 22 atoms): 18 to 19 s each on one H200.", "HSE06-D3(BJ) single point of a molecule in the DFT code, with a search for lower electronic states, 2 runs (14 atoms): 37 to 38 s each on 8 vCPUs (AMD EPYC).", "ωB97M-V single point of a molecule in the DFT code, with a search for lower electronic states (14 atoms): 123 s on 8 vCPUs (AMD EPYC).", "rev-vdW-DF2 single point, with a search for lower electronic states, 3 runs (132 to 154 atoms): 74 to 180 s each on 16 vCPUs (AMD EPYC, AMD EPYC 9755, Intel Xeon).", "RPBE single point, with a search for lower electronic states, 3 runs (132 to 154 atoms): 55 to 124 s each on 16 vCPUs (AMD EPYC, AMD EPYC 9755, Intel Xeon).", "HSE06-D3(BJ) single point, with a search for lower electronic states, 2 runs (132 to 140 atoms): 24 to 28 s each on one H200.", "ωB97M-V single point, with a search for lower electronic states, 2 runs (132 to 140 atoms): 54 s each on one H200.", "rev-vdW-DF2 single points on 4 structures in the DFT code, with a search for lower electronic states (154 atoms): 604 s on 16 vCPUs (Intel Xeon).", "RPBE single points on 4 structures in the DFT code, with a search for lower electronic states (154 atoms): 468 s on 16 vCPUs (Intel Xeon).", "HSE06-D3(BJ) single points on 4 structures in the DFT code, with a search for lower electronic states (154 atoms): 10,810 s on 16 vCPUs (Intel Xeon).", "a run of the DFT code that needed more memory (154 atoms): 7,865 s on 16 vCPUs (AMD EPYC).", "ωB97M-V single points on 4 structures in the DFT code, with a search for lower electronic states (154 atoms): 257 s on one H100.", "r²SCAN+rVV10 force constants by finite differences in the DFT code, 6 runs (132 to 154 atoms): 190 to 3,420 s each on 16 vCPUs (AMD EPYC, AMD EPYC 9755, Intel Xeon).", "r²SCAN+rVV10 force constants by finite differences in the DFT code, 2 runs (14 to 22 atoms): 147 to 302 s each on 8 vCPUs (AMD EPYC).", "search for bound states with the learned potential PET-MAD and D3(BJ), 2 runs (154 atoms): 435 to 556 s each on 16 vCPUs (AMD EPYC 9755, Intel Xeon).", "HSE06-D3(BJ) single point, with a search for lower electronic states (154 atoms): 25 s on one H100.", "ωB97M-V single point, with a search for lower electronic states (154 atoms): 75 s on one H100.", "search for low forms with the learned potential PET-MAD and D3(BJ) (140 atoms): 1,649 s on 16 vCPUs (Intel Xeon).", "r²SCAN+rVV10 relaxation of a molecule in the DFT code, with the learned potential OrbMol-v2 choosing the steps, 2 runs (14 to 22 atoms): 19 to 61 s each on 16 vCPUs (AMD EPYC).", "a run of the DFT code that needed more memory (14 atoms): 55 s on 8 vCPUs (AMD EPYC)."]}